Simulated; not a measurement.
{"formula": "TiBr4", "space_group": "Pa-3", "property": "relaxed structure and ground state", "method": {"name": "HSEsol", "program": "dft", "in_general": "The crystal is relaxed with density functional theory in a plane-wave PAW code, using HSEsol, a hybrid of PBEsol with a quarter of exact exchange at short range, with spin. DFT starts from a learned potential's guess (PET-MAD or PET-OMat) where that lies near the starting structure, and from the starting structure too where the guess goes far. A few collinear magnetic orders are tried wherever a moment survives, and the relaxation keeps the starting symmetry unless such an order lowers it. All this is at 0 K, for perfectly ordered crystals, without zero-point energy, spin–orbit coupling, a Hubbard U or long-range dispersion forces. Here r²SCAN relaxes each crystal first and searches its magnetic orders. HSEsol then relaxes it again on a coarser k-mesh, and its energy is corrected to the usual mesh by the change that r²SCAN shows between the two. In HSE06, where we tested it, that leaves an error of about 2 meV per atom in an insulator, and up to 20 in a metal. Where both functionals give a crystal no moments and a gap of over 0.15 eV, and r²SCAN shows that the coarser mesh displaces its structure, that is corrected in the same way.", "caveats": ["HSEsol keeps HSE06's screening length, which HSE06's authors chose partly by its agreement with 13 solids' measured band gaps, and this crystal may have been among them."]}, "structure": {"cell": {"a": 11.498}, "sites": [["Ti", "8c", 0.1309, 0.1309, 0.1309], ["Br", "8c", 0.2464, 0.2464, 0.2464], ["Br", "24d", 0.0123, 0.2462, 0.0183]], "relaxed_in": "HSEsol", "starting_structure": "a measured one from the Crystallography Open Database", "before_relaxation": {"space_group": "Pa-3", "cell": {"a": 11.258}, "sites": [["Ti", "8c", 0.1311, 0.1311, 0.1311], ["Br", "8c", 0.248, 0.248, 0.248], ["Br", "24d", 0.0094, 0.2482, 0.0165]]}}, "values": {"volume_Å3_per_atom": 38.0, "density_g_per_cm3": 3.21, "formation_energy_eV_per_atom": -1.316, "band_gap_eV": 4.02, "least_direct_gap_eV": 4.02, "magnetic_order": "none"}, "measured": ["Measured at an unlisted temperature: a = 11.258 Å (Zhurnal Neorganicheskoi Khimii 35, 882, 1990; COD 1535632). The relaxed volume is 6.5% larger. In the measured cell, the relaxed fractional coordinates put every atom within 0.05 Å of its measured place."], "notes_on_the_results": {"notes": ["Relaxed TiBr₄: space group Pa-3, 40 atoms in the primitive cell, 38.00 Å³ per atom, 3.21 g/cm³", "Neighbours: Ti has 4 Br at 2.30 Å [TiBr₄ tetrahedron]. Br1 has 1 Ti at 2.30 Å. Br2 has 1 Ti at 2.30 Å.", "The strongest bonds, judged by their lengths, form separate TiBr₄ groups, and the shortest contact between those is Br–Br at 4.08 Å.", "Formation energy: −1.316 eV per atom, from ω-Ti (space group P6/mmm, ferrimagnetic in the lowest state that our search found in HSEsol, unlike the real metal; HSEsol puts this form 27 meV per atom lower than hcp Ti) and solid Br₂ (space group Cmce).", "Magnetism: no moments.", "r²SCAN had relaxed the crystal to 37.87 Å³ per atom.", "Band gap (HSEsol): 4.02 eV, direct, at Γ. On this structure r²SCAN's gap is 3.17 eV, and direct."]}, "run_times": {"this_calculation": ["The learned potential PET-MAD, first guess at the structure, which DFT may not use (40 atoms): 17 s on 4 vCPUs (AMD EPYC).", "r²SCAN single point, 2 runs (40 atoms): 16 s (32 k-points) and 38 s (2×2×2 k-mesh, spin-polarised) on 16 vCPUs (Intel Xeon).", "r²SCAN single point (40 atoms, 4 k-points): 13 s on 4 vCPUs (AMD EPYC).", "r²SCAN relaxation, 2 runs (40 atoms): 9 s (32 k-points, 2 steps) and 10 s (2×2×2 k-mesh, 5 steps) on 16 vCPUs (AMD EPYC).", "HSEsol relaxation (40 atoms, 4 k-points, 4 steps): 3.8 min on 32 vCPUs (AMD EPYC).", "r²SCAN single point with band energies, 2 runs (40 atoms, 2×2×2 k-mesh): 22 s (bands at 2 k-points) and 53 s (bands at 18 k-points) on 16 vCPUs (Intel Xeon).", "HSEsol single point (40 atoms, 4 k-points): 72 s on 32 vCPUs (AMD EPYC).", "Together these used 3.3 vCPU-hours."]}}